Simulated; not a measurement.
{"formula": "BaLa2CuS5", "space_group": "I4/mcm", "property": "magnetic ground state among collinear orders", "method": {"name": "r²SCAN", "program": "dft", "known_error": "On metals with no moment on V to Ni or in an f shell in our tests, it told rightly whether a magnet has a net moment or is an antiferromagnet in 4 of 7, gave moments to 7 of 18 that have no magnetic order, and made weak magnets' moments several times too large. Its competing phases and elements may have used any of our builds. Put on one zero, their energies agreed within 0.13 meV per atom in nine of ten, but about one magnetic run in fifty ended in another state."}, "notes": ["The moments are spins alone, and a site's is that within a sphere whose radius is about 0.4 of its atom's shortest bond.", "A label such as S2 counts that element's sites, in the structure's order."], "caution": "Some of these results are doubtful; see the notes after them.", "values": {"magnetic_order": "antiferromagnetic", "kind_of_order_is_decided_in_this_method": false, "net_moment_μB_per_formula_unit": 0.0, "site_moments_μB": {"Cu": [0.26, -0.26], "S2": [0.05, -0.05]}, "list_of_orders": [{"order": "parallel spins", "energy_meV_per_magnetic_atom": 0}, {"order": "the ground state's order (spins opposed in none of the Cu–Cu pairs at 5.62 Å and all at 6.80 Å)", "energy_meV_per_magnetic_atom": 0.8}, {"order": "spins opposed in half of the Cu–Cu pairs at 5.62 Å and none at 6.80 Å", "energy_meV_per_magnetic_atom": 1.7}, {"order": "spins opposed in all of the Cu–Cu pairs at 5.62 Å and all at 6.80 Å", "energy_meV_per_magnetic_atom": 5.3}]}, "structure": {"cell": {"a": 7.952, "c": 13.597}, "sites": [["Ba", "4a", 0, 0, 0.25], ["La", "8h", 0.1623, 0.6623, 0], ["Cu", "4b", 0, 0.5, 0.25], ["S", "4c", 0, 0, 0], ["S", "16l", 0.1469, 0.6469, 0.3635]], "relaxed_in": "r²SCAN", "starting_structure": "a calculated one from the Alexandria database"}, "ground_state": {"method": "r²SCAN", "program": "dft", "energy_above_hull_meV_per_atom": 46}, "notes_on_the_results": {"notes": ["By their coarse meshes of k-points, the list's energies can be several meV off.", "The magnetic order is undecided, since the lowest states are too close to rank with confidence. One of them has a net moment of 0.9 μB per formula unit, and the values are for another. Spins are parallel out to 5.62 Å, and opposed in all of the Cu–Cu pairs at 6.80 Å and in none at 7.95 Å. The spins form alternating (001) layers, 6.8 Å apart. DFT often gives a metal weak moments that the real one lacks, so this one's may not be real.", "This is the lowest state found from ten collinear starts. The list's distances and energies, per Cu, are from rougher runs with fewer k-points, on the structure relaxed from parallel spins. With the full k-points, and relaxed only where that promised a gain, this state lies 0.8 meV per Cu below parallel spins. Relaxing this order promised next to no gain, so its structure is the one to which the parallel start relaxed. The list leaves out further states, from +7.0 up."]}}